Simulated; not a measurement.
{"formula": "Na(H2)(SH)", "space_group": "Pmc2_1", "property": "band gap", "method": {"name": "HSE06, without phonons or spin–orbit coupling, but for the values that name the coupling", "program": "dft", "known_error": "In our tests on crystals other than halides to which it gave 4 to 6 eV, HSE06 missed 14 measured band gaps by 0.4 eV on average, nearly always too narrow, and 28 edges of absorption by as much, either way."}, "notes": ["Coordinates of k are in the reciprocal axes of the conventional cell."], "structure": {"cell": {"a": 4.022, "b": 11.619, "c": 4.015}, "sites": [["Na", "2a", 0, 0.1637, 0], ["H", "2b", 0.5, 0.0422, 0.4149], ["H", "2b", 0.5, 0.3679, 0.0762], ["H", "2b", 0.5, 0.4143, 0.9477], ["S", "2b", 0.5, 0.1543, 0.5016]], "relaxed_in": "r²SCAN+rVV10", "starting_structure": "a calculated one from the Alexandria database"}, "values": {"band_gap_eV": 4.43, "gap_type": "indirect", "valence_top_at": "zone-boundary point k = (0.5, 0.5, 0)", "conduction_bottom_at": "Γ", "least_direct_gap_eV": 4.49, "least_direct_gap_at": "Γ", "band_gap_with_spin_orbit_eV": 4.43}, "ground_state": {"method": "r²SCAN+rVV10", "program": "dft", "energy_above_hull_meV_per_atom": 49, "band_gap_eV": 3.83, "magnetic_order": "none"}, "notes_on_the_results": {"notes": ["Spin–orbit coupling doesn't change the gap in r²SCAN on this structure, and so is taken not to change HSE06's."]}, "run_times": {"this_property": ["HSE06 single point with band energies (10 atoms, 36 k-points, bands at 4 k-points): 6 s on 16 vCPUs (Intel Xeon).", "r²SCAN single point, 2 runs (10 atoms): 8 s (50 k-points) and 15 s (196 k-points) on 4 vCPUs (Intel Xeon).", "r²SCAN single point with band energies, 3 runs (10 atoms, 50 k-points): from 11 s (bands at 26 k-points) to 20 s (bands at 91 k-points) on 4 vCPUs (Intel Xeon), summing to 42 s.", "r²SCAN+SOC single point with band energies (10 atoms, 50 k-points, with a search for the band edges over many further k-points): 16 s on 16 vCPUs (Intel Xeon).", "Together these used 10 vCPU-minutes.", "Of these, the runs added for a study of the band edges with spin–orbit coupling (methods run: r²SCAN, r²SCAN+SOC) used 8.6 vCPU-minutes.", "A calculation may also rest on runs that weren't added for it."]}}